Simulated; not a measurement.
{"formula": "AgZn3Ga4", "space_group": "C2/m", "property": "Bader charges", "method": {"name": "r²SCAN, with Bader's analysis of the density", "program": "our DFT code", "known_error": "In our tests on over 100 crystals, our DFT code's and VASP's mean charges of an element differed by 0.01 e in the median, and by about 0.3 e at most, in perchlorates, where our DFT code's match a calculation with all the electrons."}, "notes": ["Sites are numbered by element in the order of the structure's list, and are given only where an element's atoms differ by 0.05 e or more.", "A Bader charge is not an oxidation state: in a salt it's usually smaller, and in an alloy it also counts how the atoms share the space.", "Our own script averages the atoms' charges, and gives any maximum of the density on a bond between two like atoms of a non-metal or metalloid to those atoms.", "Electrons between the atoms, as in an electride, count as an atom's unless the density has a maximum there."], "values": {"mean_charges_e": {"Ag": -0.32, "Zn": 0.12, "Ga": -0.01}, "charges_of_unlike_sites_e": {"Zn1": 0.17, "Zn2": 0.1}, "mean_basin_volumes_Å3": {"Ag": 17.9, "Zn": 14.4, "Ga": 18.2}}, "structure": {"cell": {"a": 21.22, "b": 2.845, "c": 4.577, "beta": 104.28}, "sites": [["Ag", "2a", 0, 0, 0], ["Zn", "2d", 0, 0.5, 0.5], ["Zn", "4i", 0.3852, 0, 0.0534], ["Ga", "4i", 0.1166, 0, 0.4597], ["Ga", "4i", 0.2275, 0, 0.2277]], "relaxed_in": "r²SCAN", "starting_structure": "a calculated one from the Alexandria database"}, "ground_state": {"method": "r²SCAN", "program": "our DFT code", "energy_above_hull_meV_per_atom": 104, "magnetic_order": "none"}, "run_times": {"this_property": ["Our DFT code, r²SCAN single point with Bader charges (8 atoms, 648 k-points): 13 s on 16 vCPUs (AMD EPYC)."]}}